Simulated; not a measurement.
{"formula": "C22H28K2O14", "space_group": "P-1", "property": "orbital make-up of the electronic states", "method": {"name": "r²SCAN+rVV10, with Löwdin's projections of the states", "program": "our DFT code", "known_error": "In our tests on 61 crystals, our DFT code and VASP agreed within 0.05 eV on a centre and 1 point on a share nine times in ten, but another choice of orbitals often changes a share by 10 to 60% of itself, and typically moves a centre by 0.1 eV, or by 0.3 for an early metal's d and 0.7 for a metal's p."}, "notes": ["Our DFT code projects the states on free atoms' orbitals, made orthogonal by Löwdin's method, and our own script averages over energy, so counts and shares are approximate.", "A shell's centre is the mean energy of the middle 80% of its filled states, over all its element's atoms, and its marks are the means around their 10% and 90% points. Its count includes its share of the bonds, so a formally empty shell has one too.", "What a shell has below the lowest energy that is counted, as in the 2s bands of N, O and F, is left out, so its count can be short.", "Energies are from the valence-band top, and states are counted down to −12 eV, or −17 for K 3p. A shell may have gaps between its marks, so its centre is a mean and needn't be a level. Weight in a distant band can pull a mark far out, and the centre too.", "The shares of the highest filled and the lowest empty state are means over any states that are degenerate with them. Those within 0.3 eV can differ, since a flatter band nearby can outweigh that state.", "The rest of the states lies in shells that aren't named, such as most elements' outer s, or in no orbital, as between the atoms. Most metals' empty p shells aren't projected on, so their neighbours' counts and shares take in part of that weight.", "The remaining notes are on the crystal's structure and ground state.", "The gap in r²SCAN+rVV10 is typically 20 to 30% too narrow, by our tests."], "structure": {"cell": {"a": 5.901, "b": 8.394, "c": 13.225, "alpha": 105.56, "beta": 98.17, "gamma": 93.51}, "sites": [["K", "2i", 0.2108, 0.0545, 0.4113], ["H", "2i", 0.0295, 0.3341, 0.1693], ["H", "2i", 0.0686, 0.4504, 0.3843], ["H", "2i", 0.2018, 0.2623, 0.6386], ["H", "2i", 0.2364, 0.4525, 0.5493], ["H", "2i", 0.2167, 0.1894, 0.0652], ["H", "2i", 0.2858, 0.8386, 0.2036], ["H", "2i", 0.2943, 0.1065, 0.6702], ["H", "2i", 0.3017, 0.3792, 0.3526], ["H", "2i", 0.308, 0.6706, 0.464], ["H", "2i", 0.3544, 0.5547, 0.2174], ["H", "2i", 0.326, 0.5528, 0.6681], ["H", "2i", 0.3432, 0.8154, 0.5692], ["H", "2i", 0.3577, 0.6114, 0.9037], ["H", "2i", 0.4256, 0.3321, 0.9215], ["C", "2i", -0.0023, 0.5447, 0.8419], ["C", "2i", 0.074, 0.2288, 0.8593], ["C", "2i", 0.1465, 0.7388, 0.1795], ["C", "2i", 0.1192, 0.0566, 0.8551], ["C", "2i", 0.1845, 0.5811, 0.1874], ["C", "2i", 0.216, 0.5141, 0.8826], ["C", "2i", 0.2541, 0.3571, 0.8924], ["C", "2i", 0.3238, 0.031, 0.9275], ["C", "2i", 0.3419, 0.1069, 0.0362], ["C", "2i", 0.4851, 0.9237, 0.8904], ["C", "2i", 0.484, 0.8457, 0.7737], ["O", "2i", -0.0075, 0.9366, 0.7959], ["O", "2i", 0.1839, 0.1409, 0.6208], ["O", "2i", 0.2036, 0.4701, 0.6219], ["O", "2i", 0.2238, 0.4293, 0.4126], ["O", "2i", 0.332, 0.791, 0.4921], ["O", "2i", 0.4329, 0.9309, 0.7105], ["O", "2i", 0.4597, 0.3006, 0.2518]], "relaxed_in": "r²SCAN+rVV10", "starting_structure": "a measured one from the Crystallography Open Database"}, "values": {"filled_shells": {"K 3p": {"electrons_per_atom": 6.0, "centre_eV": -10.97, "lower_mark_eV": -11.1, "upper_mark_eV": -10.9}, "H 1s": {"electrons_per_atom": 0.5, "centre_eV": -5.81, "lower_mark_eV": -8.7, "upper_mark_eV": -2.7}, "C 2p": {"electrons_per_atom": 2.7, "centre_eV": -4.44, "lower_mark_eV": -9.3, "upper_mark_eV": -0.6}, "O 2p": {"electrons_per_atom": 4.9, "centre_eV": -3.12, "lower_mark_eV": -7.2, "upper_mark_eV": -0.6}}, "shares_within_0.3_eV_of_the_valence_band_top_percent": {"O 2p": 57, "C 2p": 40, "H 1s": 1, "the rest": 2}, "shares_within_0.3_eV_of_the_conduction_band_bottom_percent": {"C 2p": 74, "O 2p": 22, "the rest": 4}, "shares_of_the_highest_filled_state_percent": {"O 2p": 67, "C 2p": 31, "H 1s": 1, "the rest": 2}, "shares_of_the_lowest_empty_state_percent": {"C 2p": 73, "O 2p": 22, "H 1s": 1, "the rest": 4}}, "ground_state": {"method": "r²SCAN+rVV10", "program": "our DFT code", "energy_above_hull_meV_per_atom": 125, "magnetic_order": "none"}, "notes_on_the_results": {"notes": ["The highest energy at which K 3p holds most of the states is −10.89 eV, and the next band begins 0.05 eV above that.", "The remaining notes are on the crystal's structure and ground state.", "Its volume ends 6% smaller than in the measured structure from which it began. The calculation leaves out thermal and zero-point expansion."]}, "run_times": {"this_property": ["Our DFT code, r²SCAN+rVV10 single point with density of states (66 atoms, 45 k-points, 350-point k-mesh for the density of states): 2.5 min on 16 vCPUs (AMD EPYC)."]}}